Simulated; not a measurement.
{"formula": "TlSbS2", "space_group": "P-1", "property": "infrared spectrum", "method": {"name": "r²SCAN+rVV10, from the harmonic vibrations at Γ and the Born charges, with the response to a field in r²SCAN", "program": "dft", "known_error": "In our tests of r²SCAN on 200 measured infrared and Raman lines of 41 crystals, half of the frequencies were within 1.6% and nine in ten within 7%, soft ones worst, but no intensity was compared with a measurement."}, "notes": ["By symmetry, the optical modes are 24Ag, seen in Raman spectra alone; and 21Au, seen in infrared spectra alone.", "Only a few kinds of bond are examined in naming a mode's motion, so it may also stretch others.", "The lines are at their harmonic, transverse frequencies. Stability away from Γ wasn't calculated. Intensities are areas, averaged over directions and for a mole of the formula as it's written. A relative one has the largest as 100, and is null where symmetry forbids the line. Only the main shares of the kinetic energy are given.", "The values leave out spin–orbit coupling.", "The remaining notes are on the crystal's structure and ground state.", "The gap in r²SCAN+rVV10 is typically 20 to 30% too narrow, by our tests."], "structure": {"cell": {"a": 6.148, "b": 6.319, "c": 11.78, "alpha": 101.37, "beta": 97.6, "gamma": 104.03}, "sites": [["Tl", "2i", 0.0606, 0.3087, 0.1613], ["Tl", "2i", 0.3987, 0.7169, 0.5841], ["Sb", "2i", 0.095, 0.2168, 0.6556], ["Sb", "2i", 0.468, 0.7854, 0.0939], ["S", "2i", 0.0877, 0.1824, 0.4058], ["S", "2i", 0.1271, 0.2134, 0.8803], ["S", "2i", 0.4863, 0.8125, 0.8613], ["S", "2i", 0.499, 0.7795, 0.3251]], "relaxed_in": "r²SCAN+rVV10", "starting_structure": "a measured one from the Crystallography Open Database"}, "values": {"infrared_active_lines": 21, "strongest_line_cm-1": 107, "its_intensity_km_per_mol": 686, "total_intensity_km_per_mol": 2067, "highest_polar_longitudinal_frequency_cm-1": 350, "lines": [{"frequency_cm-1": 29, "symmetry": "Au", "relative_intensity": 6, "raman_active": false, "kinetic_energy": "Tl 57%, Sb 32%"}, {"frequency_cm-1": 31, "symmetry": "Ag", "relative_intensity": null, "raman_active": true, "kinetic_energy": "Tl 93%"}, {"frequency_cm-1": 32, "symmetry": "Au", "relative_intensity": 3, "raman_active": false, "kinetic_energy": "Tl 61%, Sb 25%"}, {"frequency_cm-1": 32, "symmetry": "Ag", "relative_intensity": null, "raman_active": true, "kinetic_energy": "Tl 56%, Sb 33%"}, {"frequency_cm-1": 35, "symmetry": "Ag", "relative_intensity": null, "raman_active": true, "kinetic_energy": "Tl 79%"}, {"frequency_cm-1": 38, "symmetry": "Au", "relative_intensity": 0, "raman_active": false, "kinetic_energy": "Tl 87%"}, {"frequency_cm-1": 39, "symmetry": "Ag", "relative_intensity": null, "raman_active": true, "kinetic_energy": "Tl 80%, Sb 16%"}, {"frequency_cm-1": 42, "symmetry": "Ag", "relative_intensity": null, "raman_active": true, "kinetic_energy": "Tl 95%"}, {"frequency_cm-1": 44, "symmetry": "Ag", "relative_intensity": null, "raman_active": true, "kinetic_energy": "Tl 60%, Sb 27%"}, {"frequency_cm-1": 46, "symmetry": "Au", "relative_intensity": 1, "raman_active": false, "kinetic_energy": "Tl 71%, Sb 22%"}, {"frequency_cm-1": 51, "symmetry": "Ag", "relative_intensity": null, "raman_active": true, "kinetic_energy": "Tl 57%, Sb 33%"}, {"frequency_cm-1": 54, "symmetry": "Au", "relative_intensity": 16, "raman_active": false, "kinetic_energy": "Tl 46%, Sb 30%, S 24%"}, {"frequency_cm-1": 58, "symmetry": "Ag", "relative_intensity": null, "raman_active": true, "kinetic_energy": "Sb 61%, Tl 29%"}, {"frequency_cm-1": 65, "symmetry": "Au", "relative_intensity": 10, "raman_active": false, "kinetic_energy": "Tl 44%, Sb 39%, S 17%"}, {"frequency_cm-1": 66, "symmetry": "Au", "relative_intensity": 5, "raman_active": false, "kinetic_energy": "Sb 51%, Tl 28%, S 21%"}, {"frequency_cm-1": 67, "symmetry": "Ag", "relative_intensity": null, "raman_active": true, "kinetic_energy": "Sb 72%"}, {"frequency_cm-1": 69, "symmetry": "Au", "relative_intensity": 5, "raman_active": false, "kinetic_energy": "Sb 49%, Tl 32%, S 19%"}, {"frequency_cm-1": 92, "symmetry": "Ag", "relative_intensity": null, "raman_active": true, "kinetic_energy": "Sb 59%, S 26%, Tl 16%"}, {"frequency_cm-1": 105, "symmetry": "Ag", "relative_intensity": null, "raman_active": true, "kinetic_energy": "Sb 71%, S 25%"}, {"frequency_cm-1": 107, "symmetry": "Au", "relative_intensity": 100, "raman_active": false, "kinetic_energy": "S 67%, Sb 31%"}, {"frequency_cm-1": 111, "symmetry": "Ag", "relative_intensity": null, "raman_active": true, "kinetic_energy": "Sb 49%, S 48%"}, {"frequency_cm-1": 111, "symmetry": "Ag", "relative_intensity": null, "raman_active": true, "kinetic_energy": "S 66%, Sb 31%"}, {"frequency_cm-1": 114, "symmetry": "Au", "relative_intensity": 7, "raman_active": false, "kinetic_energy": "Sb 72%, S 24%"}, {"frequency_cm-1": 119, "symmetry": "Au", "relative_intensity": 16, "raman_active": false, "kinetic_energy": "S 86%"}, {"frequency_cm-1": 129, "symmetry": "Ag", "relative_intensity": null, "raman_active": true, "kinetic_energy": "S 77%, Sb 19%"}, {"frequency_cm-1": 133, "symmetry": "Au", "relative_intensity": 25, "raman_active": false, "kinetic_energy": "S 85%"}, {"frequency_cm-1": 150, "symmetry": "Ag", "relative_intensity": null, "raman_active": true, "kinetic_energy": "S 91%"}, {"frequency_cm-1": 156, "symmetry": "Au", "relative_intensity": 3, "raman_active": false, "kinetic_energy": "S 81%, Sb 18%"}, {"frequency_cm-1": 165, "symmetry": "Ag", "relative_intensity": null, "raman_active": true, "kinetic_energy": "S 83%, Sb 15%"}, {"frequency_cm-1": 167, "symmetry": "Au", "relative_intensity": 15, "raman_active": false, "kinetic_energy": "S 90%"}, {"frequency_cm-1": 179, "symmetry": "Ag", "relative_intensity": null, "raman_active": true, "kinetic_energy": "S 97%"}, {"frequency_cm-1": 190, "symmetry": "Au", "relative_intensity": 7, "raman_active": false, "kinetic_energy": "S 84%, Sb 15%"}, {"frequency_cm-1": 203, "symmetry": "Ag", "relative_intensity": null, "raman_active": true, "kinetic_energy": "S 96%"}, {"frequency_cm-1": 222, "symmetry": "Au", "relative_intensity": 3, "raman_active": false, "kinetic_energy": "S 97%", "motion": "stretches Sb–S"}, {"frequency_cm-1": 225, "symmetry": "Ag", "relative_intensity": null, "raman_active": true, "kinetic_energy": "S 98%", "motion": "stretches Sb–S"}, {"frequency_cm-1": 231, "symmetry": "Au", "relative_intensity": 6, "raman_active": false, "kinetic_energy": "S 98%", "motion": "stretches Sb–S"}, {"frequency_cm-1": 242, "symmetry": "Ag", "relative_intensity": null, "raman_active": true, "kinetic_energy": "S 88%", "motion": "stretches Sb–S"}, {"frequency_cm-1": 281, "symmetry": "Au", "relative_intensity": 41, "raman_active": false, "kinetic_energy": "S 77%, Sb 23%", "motion": "stretches Sb–S"}, {"frequency_cm-1": 288, "symmetry": "Ag", "relative_intensity": null, "raman_active": true, "kinetic_energy": "S 83%, Sb 17%", "motion": "stretches Sb–S"}, {"frequency_cm-1": 290, "symmetry": "Au", "relative_intensity": 8, "raman_active": false, "kinetic_energy": "S 83%, Sb 17%", "motion": "stretches Sb–S"}, {"frequency_cm-1": 292, "symmetry": "Ag", "relative_intensity": null, "raman_active": true, "kinetic_energy": "S 78%, Sb 21%", "motion": "stretches Sb–S"}, {"frequency_cm-1": 328, "symmetry": "Ag", "relative_intensity": null, "raman_active": true, "kinetic_energy": "S 85%, Sb 15%", "motion": "stretches Sb–S"}, {"frequency_cm-1": 330, "symmetry": "Au", "relative_intensity": 19, "raman_active": false, "kinetic_energy": "S 82%, Sb 18%", "motion": "stretches Sb–S"}, {"frequency_cm-1": 331, "symmetry": "Ag", "relative_intensity": null, "raman_active": true, "kinetic_energy": "S 85%", "motion": "stretches Sb–S"}, {"frequency_cm-1": 336, "symmetry": "Au", "relative_intensity": 6, "raman_active": false, "kinetic_energy": "S 81%, Sb 18%", "motion": "stretches Sb–S"}]}, "ground_state": {"method": "r²SCAN+rVV10", "program": "dft", "energy_above_hull_meV_per_atom": 0, "magnetic_order": "none"}, "notes_on_the_results": {"notes": ["The Born charges, as means over directions and each element's atoms, are 2.24 for Tl, 3.42 for Sb and −2.83 for S. A line's dipole needn't follow from the mean Born charges, since their principal values run from 1.78 to 2.76 for Tl, from 1.69 to 6.04 for Sb and from −4.15 to −1.65 for S."]}, "run_times": {"this_property": ["r²SCAN+rVV10 finite-difference Γ-point phonons with their ground state (16 atoms, 40 k-points): 3.5 min on 16 vCPUs (AMD EPYC).", "r²SCAN DFPT permittivity and Born charges with their ground state (16 atoms, 40 k-points, further k-points of its own for the field's response): 91 s on 16 vCPUs (AMD EPYC).", "Together these used 81 vCPU-minutes."]}}